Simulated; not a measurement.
{"formula": "Na3VOS3", "space_group": "Pnma", "property": "electric field gradients and quadrupole couplings", "method": {"name": "r²SCAN", "program": "dft", "known_error": "In our tests on 74 crystals, 83 quadrupole couplings of various elements lay typically 10% from the measured ones, and within 25% four times in five, though small ones can be far off."}, "notes": ["The gradients are for atoms at rest. Vzz is the tensor's principal value of largest size. A coupling is the size of eQVzz/h, for the isotope's tabulated quadrupole moment Q (Stone, IAEA, INDC(NDS)-0833, 2021). A site's number counts its element's sites in the structure's order.", "The remaining notes are on the crystal's structure and ground state.", "In our tests on thirteen oxides of pentavalent V, the gap in r²SCAN was from 13% narrower than the measured one to 30% wider, and more often wider."], "values": {"sites": {"Na1": {"Vzz_1e21_V_per_m2": -0.81, "asymmetry": 0.69, "Vzz_axis": "towards a neighbouring O", "isotope": "23Na", "quadrupole_coupling_size_MHz": 2.05, "highest_NQR_line_MHz": 1.1}, "Na2": {"Vzz_1e21_V_per_m2": -0.78, "asymmetry": 0.55, "Vzz_axis": "towards a neighbouring O", "isotope": "23Na", "quadrupole_coupling_size_MHz": 1.96, "highest_NQR_line_MHz": 1.03}, "V": {"Vzz_1e21_V_per_m2": 1.88, "asymmetry": 0.51, "isotope": "51V", "quadrupole_coupling_size_MHz": 2.36, "highest_NQR_line_MHz": 0.493}, "O": {"Vzz_1e21_V_per_m2": -0.38, "asymmetry": 0.54, "isotope": "17O", "quadrupole_coupling_size_MHz": 0.237, "highest_NQR_line_MHz": 0.068}, "S1": {"Vzz_1e21_V_per_m2": 3.44, "asymmetry": 0.73, "isotope": "33S", "quadrupole_coupling_size_MHz": 5.78, "highest_NQR_line_MHz": 3.14}, "S2": {"Vzz_1e21_V_per_m2": -3.43, "asymmetry": 0.57, "isotope": "33S", "quadrupole_coupling_size_MHz": 5.75, "highest_NQR_line_MHz": 3.03}}}, "structure": {"cell": {"a": 5.881, "b": 9.645, "c": 11.858}, "sites": [["Na", "4c", 0.2369, 0.25, 0.1314], ["Na", "8d", 0.2516, 0.0439, 0.8706], ["V", "4c", 0.1544, 0.25, 0.5467], ["O", "4c", 0.3731, 0.25, 0.9483], ["S", "4c", 0.25, 0.25, 0.3687], ["S", "8d", 0.2302, 0.5601, 0.1256]], "relaxed_in": "r²SCAN", "starting_structure": "a measured one from the Crystallography Open Database"}, "ground_state": {"method": "r²SCAN", "program": "dft", "energy_above_hull_meV_per_atom": 0, "magnetic_order": "none"}, "run_times": {"this_property": ["r²SCAN single point with electric field gradients (32 atoms, 60 k-points): 13 s on 16 vCPUs (AMD EPYC)."]}}